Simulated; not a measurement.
{"formula": "LuNi2B2C", "space_group": "I4/mmm", "property": "relaxed structure and ground state", "method": {"name": "revPBE+D3", "program": "dft", "in_general": "The crystal is relaxed with density functional theory in a plane-wave PAW code, using revPBE+D3, with spin. That is revPBE, a GGA functional, with the D3(BJ) correction for dispersion forces. DFT starts from a learned potential's guess (PET-MAD or PET-OMat) where that lies near the starting structure, and from the starting structure too where the guess goes far. A few collinear magnetic orders are tried wherever a moment survives, and the relaxation keeps the starting symmetry unless such an order lowers it. All this is at 0 K, for perfectly ordered crystals, without zero-point energy, spin–orbit coupling or a Hubbard U."}, "values": {"volume_Å3_per_atom": 10.24, "density_g_per_cm3": 8.81, "formation_energy_eV_per_atom": -0.517, "band_gap_eV": 0.0, "magnetic_order": "none"}, "structure": {"cell": {"a": 3.428, "c": 10.451}, "sites": [["Lu", "2a", 0, 0, 0], ["Ni", "4d", 0, 0.5, 0.25], ["B", "4e", 0, 0, 0.3581], ["C", "2b", 0, 0, 0.5]], "relaxed_in": "revPBE+D3", "starting_structure": "a calculated one from the Materials Project", "before_relaxation": {"space_group": "I4/mmm", "cell": {"a": 3.466, "c": 10.546}, "sites": [["Lu", "2a", 0, 0, 0], ["Ni", "4d", 0, 0.5, 0.25], ["B", "4e", 0, 0, 0.359], ["C", "2b", 0, 0, 0.5]]}}, "notes_on_the_results": {"notes": ["Relaxed LuNi₂B₂C: space group I4/mmm, 6 atoms in the primitive cell, 10.24 Å³ per atom, 8.81 g/cm³", "Neighbours: Lu has 4 C at 2.42 Å, 8 B at 2.84 Å, 8 Ni at 3.12 Å and 4 Lu at 3.43 Å. Ni has 4 B at 2.05 Å, 4 Ni at 2.42 Å and 4 Lu at 3.12 Å [NiB₄ tetrahedron]. B has 1 C at 1.48 Å and 4 Ni at 2.05 Å. C has 2 B at 1.48 Å (180° apart) and 4 Lu at 2.42 Å.", "Formation energy: −0.517 eV per atom, from hcp Lu (space group P6_3/mmc), ferromagnetic fcc Ni (space group Fm-3m), α-rhombohedral B (space group R-3m) and graphite (space group P6_3/mmc).", "Magnetism: no moments. No lower state came from starting with parallel or opposed spins.", "Band gap (revPBE+D3): none, so it is a metal. The density of states at the Fermi level, averaged over about 0.1 eV, is 0.56 per eV per atom."]}, "run_times": {"this_calculation": ["revPBE+D3 single point, 11 runs: from 3 s (6 atoms, 512 k-points, light settings) to 23 s (12 atoms, 256 k-points, spin-polarised, light settings) on 4 vCPUs, summing to 2.5 min.", "revPBE+D3 relaxation (6 atoms, 800 k-points, 6 steps): 42 s on 4 vCPUs (Intel Xeon).", "revPBE+D3 single point with band energies (6 atoms, 800 k-points, bands at 278 k-points): 13 s on 4 vCPUs (Intel Xeon).", "s-dftd3, D3 dispersion energies at several volumes (6 atoms): 1 s on 4 vCPUs (AMD EPYC).", "Together these used 14 vCPU-minutes."]}}